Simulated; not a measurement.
{"formula": "GaZrSbO6", "space_group": "P4_2nm", "property": "infrared spectrum", "method": {"name": "r²SCAN, from the harmonic vibrations at Γ and the Born charges", "program": "dft", "known_error": "In our tests of r²SCAN on 200 measured infrared and Raman lines of 41 crystals, half of the frequencies were within 1.6% and nine in ten within 7%, soft ones worst, but no intensity was compared with a measurement."}, "notes": ["By symmetry, the optical modes are 3B1 + 9B2, seen in Raman spectra alone; 8A1 + 14E, seen in both Raman and infrared spectra; and 3A2, seen in neither.", "Only a few kinds of bond are examined in naming a mode's motion, so it may also stretch others.", "The lines are at their harmonic, transverse frequencies. Stability away from Γ wasn't calculated. Intensities are areas, averaged over directions and for a mole of the formula as it's written. A relative one has the largest as 100, and is null where symmetry forbids the line. Brackets give the direction of the field that is absorbed. Only the main shares of the kinetic energy are given.", "The values leave out spin–orbit coupling.", "The remaining notes are on the crystal's structure and ground state.", "The gap in r²SCAN is typically 20 to 30% too narrow, by our tests."], "values": {"infrared_active_lines": 22, "strongest_line_cm-1": 403, "its_intensity_km_per_mol": 2522, "total_intensity_km_per_mol": 9061, "highest_polar_longitudinal_frequency_cm-1": 791, "lines": [{"frequency_cm-1": 85, "symmetry": "E (⊥ c)", "relative_intensity": 2, "raman_active": true, "kinetic_energy": "Zr 64%, Sb 24%"}, {"frequency_cm-1": 130, "symmetry": "B1", "relative_intensity": null, "raman_active": true, "kinetic_energy": "O 100%"}, {"frequency_cm-1": 132, "symmetry": "E (⊥ c)", "relative_intensity": 0, "raman_active": true, "kinetic_energy": "Ga 57%, Sb 34%"}, {"frequency_cm-1": 155, "symmetry": "B2", "relative_intensity": null, "raman_active": true, "kinetic_energy": "Sb 34%, Zr 31%, Ga 28%"}, {"frequency_cm-1": 194, "symmetry": "E (⊥ c)", "relative_intensity": 19, "raman_active": true, "kinetic_energy": "O 43%, Zr 38%"}, {"frequency_cm-1": 204, "symmetry": "A2", "relative_intensity": null, "raman_active": false, "kinetic_energy": "O 100%"}, {"frequency_cm-1": 215, "symmetry": "E (⊥ c)", "relative_intensity": 11, "raman_active": true, "kinetic_energy": "Ga 81%"}, {"frequency_cm-1": 245, "symmetry": "A2", "relative_intensity": null, "raman_active": false, "kinetic_energy": "O 100%"}, {"frequency_cm-1": 254, "symmetry": "B2", "relative_intensity": null, "raman_active": true, "kinetic_energy": "Sb 48%, Zr 26%, O 19%"}, {"frequency_cm-1": 265, "symmetry": "E (⊥ c)", "relative_intensity": 21, "raman_active": true, "kinetic_energy": "O 47%, Zr 36%"}, {"frequency_cm-1": 275, "symmetry": "B2", "relative_intensity": null, "raman_active": true, "kinetic_energy": "Ga 55%, Zr 29%"}, {"frequency_cm-1": 276, "symmetry": "E (⊥ c)", "relative_intensity": 37, "raman_active": true, "kinetic_energy": "O 59%, Sb 36%"}, {"frequency_cm-1": 285, "symmetry": "A1 (∥ c)", "relative_intensity": 0, "raman_active": true, "kinetic_energy": "Ga 66%, Zr 33%"}, {"frequency_cm-1": 289, "symmetry": "A1 (∥ c)", "relative_intensity": 20, "raman_active": true, "kinetic_energy": "Zr 41%, Sb 35%"}, {"frequency_cm-1": 292, "symmetry": "E (⊥ c)", "relative_intensity": 4, "raman_active": true, "kinetic_energy": "O 87%"}, {"frequency_cm-1": 315, "symmetry": "E (⊥ c)", "relative_intensity": 12, "raman_active": true, "kinetic_energy": "O 48%, Sb 31%"}, {"frequency_cm-1": 331, "symmetry": "B1", "relative_intensity": null, "raman_active": true, "kinetic_energy": "O 100%"}, {"frequency_cm-1": 383, "symmetry": "B1", "relative_intensity": null, "raman_active": true, "kinetic_energy": "O 100%"}, {"frequency_cm-1": 403, "symmetry": "A1 (∥ c)", "relative_intensity": 100, "raman_active": true, "kinetic_energy": "O 70%, Sb 28%"}, {"frequency_cm-1": 409, "symmetry": "A2", "relative_intensity": null, "raman_active": false, "kinetic_energy": "O 100%"}, {"frequency_cm-1": 410, "symmetry": "E (⊥ c)", "relative_intensity": 4, "raman_active": true, "kinetic_energy": "O 96%", "motion": "stretches Ga–O"}, {"frequency_cm-1": 458, "symmetry": "E (⊥ c)", "relative_intensity": 2, "raman_active": true, "kinetic_energy": "O 91%", "motion": "stretches Ga–O"}, {"frequency_cm-1": 498, "symmetry": "E (⊥ c)", "relative_intensity": 36, "raman_active": true, "kinetic_energy": "O 97%"}, {"frequency_cm-1": 502, "symmetry": "B2", "relative_intensity": null, "raman_active": true, "kinetic_energy": "O 94%", "motion": "stretches Ga–O"}, {"frequency_cm-1": 520, "symmetry": "A1 (∥ c)", "relative_intensity": 3, "raman_active": true, "kinetic_energy": "O 96%", "motion": "stretches Ga–O"}, {"frequency_cm-1": 521, "symmetry": "B2", "relative_intensity": null, "raman_active": true, "kinetic_energy": "O 98%", "motion": "stretches Ga–O and Sb–O"}, {"frequency_cm-1": 544, "symmetry": "E (⊥ c)", "relative_intensity": 1, "raman_active": true, "kinetic_energy": "O 99%", "motion": "stretches Sb–O"}, {"frequency_cm-1": 565, "symmetry": "A1 (∥ c)", "relative_intensity": 3, "raman_active": true, "kinetic_energy": "O 100%", "motion": "stretches Sb–O"}, {"frequency_cm-1": 569, "symmetry": "E (⊥ c)", "relative_intensity": 29, "raman_active": true, "kinetic_energy": "O 91%", "motion": "stretches Sb–O"}, {"frequency_cm-1": 602, "symmetry": "E (⊥ c)", "relative_intensity": 53, "raman_active": true, "kinetic_energy": "O 96%", "motion": "stretches Sb–O"}, {"frequency_cm-1": 626, "symmetry": "A1 (∥ c)", "relative_intensity": 0, "raman_active": true, "kinetic_energy": "O 100%"}, {"frequency_cm-1": 665, "symmetry": "B2", "relative_intensity": null, "raman_active": true, "kinetic_energy": "O 85%"}, {"frequency_cm-1": 671, "symmetry": "B2", "relative_intensity": null, "raman_active": true, "kinetic_energy": "O 91%"}, {"frequency_cm-1": 692, "symmetry": "A1 (∥ c)", "relative_intensity": 0, "raman_active": true, "kinetic_energy": "O 99%", "motion": "stretches Sb–O"}, {"frequency_cm-1": 693, "symmetry": "B2", "relative_intensity": null, "raman_active": true, "kinetic_energy": "O 93%", "motion": "stretches Sb–O"}, {"frequency_cm-1": 781, "symmetry": "A1 (∥ c)", "relative_intensity": 2, "raman_active": true, "kinetic_energy": "O 100%", "motion": "stretches Sb–O"}, {"frequency_cm-1": 801, "symmetry": "B2", "relative_intensity": null, "raman_active": true, "kinetic_energy": "O 98%", "motion": "stretches Sb–O"}]}, "structure": {"cell": {"a": 4.706, "c": 9.338}, "sites": [["Ga", "2a", 0, 0, 0], ["Zr", "2a", 0, 0, 0.3316], ["Sb", "2a", 0, 0, 0.6668], ["O", "4c", 0.1866, 0.1866, 0.8327], ["O", "4c", 0.1992, 0.1992, 0.5075], ["O", "4c", 0.2007, 0.2007, 0.161]], "relaxed_in": "r²SCAN", "starting_structure": "a calculated one from the Alexandria database"}, "ground_state": {"method": "r²SCAN", "program": "dft", "energy_above_hull_meV_per_atom": 49, "magnetic_order": "none"}, "notes_on_the_results": {"notes": ["The Born charges, as means over directions and each element's atoms, are 3.58 for Ga, 5.59 for Zr, 5.00 for Sb and −2.36 for O. A line's dipole needn't follow from the mean Born charges, since their principal values run from −3.56 to −1.32 for O."]}, "run_times": {"this_property": ["r²SCAN DFPT Γ-point phonons, permittivity and Born charges with their ground state (18 atoms, 75 k-points, further k-points of its own for the field's response): 34 s on 16 vCPUs (AMD EPYC)."]}}